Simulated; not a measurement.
{"formula": "K2Li14Pb3O14", "space_group": "Immm", "property": "lattice thermal conductivity", "of": {"temperature_K": 600}, "method": {"name": "the phonons' Boltzmann equation with three-phonon, four-phonon and isotope scattering, and wave-like tunnelling between branches, on forces from r²SCAN", "program": "The DFT code, phono3py 4.13 and FourPhonon 1.3, with our own scripts for the force constants", "known_error": "In our tests near 300 K, some in PBEsol, crystals that were too anharmonic for this method or had imaginary modes came out at 0.3 to 4 times the measured value."}, "notes": ["The crystal is taken as perfectly ordered, and any mixing of its elements on one kind of site, as in a solid solution, would usually lower the conductivity, and greatly if their masses differ widely.", "An element's sites are numbered in the order in which the structure lists them.", "Wavevectors q are in the reciprocal axes of the conventional cell.", "The vibrations are calculated without spin–orbit coupling, which can shift them with such heavy atoms.", "The remaining notes are on the crystal's structure and ground state.", "The gap in r²SCAN is typically 20 to 30% too narrow, by our tests."], "caution": "Some of these results are doubtful; see the notes after them.", "structure": {"cell": {"a": 7.247, "b": 7.946, "c": 12.783}, "sites": [["K", "4e", 0.2548, 0, 0], ["Li", "4g", 0, 0.3422, 0], ["Li", "8l", 0, 0.3553, 0.2699], ["Li", "16o", 0.2271, 0.3432, 0.1341], ["Pb", "2c", 0.5, 0.5, 0], ["Pb", "4i", 0, 0, 0.2277], ["O", "4f", 0.2044, 0.5, 0], ["O", "8l", 0, 0.1873, 0.3728], ["O", "8l", 0, 0.2162, 0.127], ["O", "8m", 0.292, 0, 0.2494]], "relaxed_in": "r²SCAN", "starting_structure": "a calculated one from the Materials Project"}, "values": {"conductivity_W_per_m_K": null}, "ground_state": {"method": "r²SCAN", "program": "dft", "energy_above_hull_meV_per_atom": 0, "magnetic_order": "none"}, "notes_on_the_results": {"notes": ["The conductivity isn't settled, since at 600 K the calculated widths of its phonons are on average 12.0% of their frequencies, and we trust this perturbation theory only up to 8%. The fitted force constants give no imaginary phonon.", "The solution itself came to 1.44 W/(m K), as a mean over directions. That and the figures below may be far off, and count as no values. In our tests, crystals that were too anharmonic mostly came out at 0.4 to 0.9 times their measured conductivities, but CuI at 4 times. The force constants were fitted to the forces in 44 randomly displaced supercells, with Born charges found by perturbation theory with r²SCAN.", "By direction, the solution came to 1.65 W/(m K) along a, 1.32 along b and 1.34 along c.", "The heat capacity is 3.44 MJ/(m³ K). In displacements as large as classical thermal motion's, the cubic forces are 28% of the harmonic ones. The strongest bonds set that figure, which says little of a loosely held atom. Over all the modes, most of which carry little heat, the phonons' widths are on average 12.0% of their frequencies. Four-phonon collisions make 24% of the scattering of those that carry the heat.", "Half of the heat is carried by phonons below 46 cm⁻¹, and nine tenths below 315, in a spectrum that reaches 725. Half is carried by free paths of over 11 nm, in modes that hold 0.33% of the heat capacity. Half is carried by phonons that are faster than 2.7 km/s, and half by those that live longer than 2.6 ps. These medians follow whichever modes still carry the heat, so more scattering can raise them.", "By frequency, in steps of 50 cm⁻¹ from zero, the shares of the heat are 54, 25, 4, 2, 2, 2, 2, 3 and 1%, with 4% above 450. By branch, counted from the lowest at each wavevector, the first 6 carry 20, 38, 15, 2, 1 and 1%, and the other 93 together 25%.", "These are the 8 modes with the largest shares of the heat on this mesh of 150 wavevectors, each with its number of equivalent wavevectors, its frequency, speed and lifetime, and their joint share: branch 2 at q = (1/5, 0, 0), ×2, 31 cm⁻¹, 3.1 km/s, 17 ps, 7.8%; branch 2 at q = (0, 0, 1/3), ×2, 29 cm⁻¹, 3.2 km/s, 14 ps, 6.1%; branch 2 at q = (1/5, 1/5, 1/3), ×8, 46 cm⁻¹, 2.8 km/s, 4.4 ps, 4.7%; branch 2 at q = (1/5, 1/5, 0), ×4, 38 cm⁻¹, 2.9 km/s, 7.3 ps, 4.6%; branch 3 at q = (0, 0, 1/3), ×2, 45 cm⁻¹, 4.9 km/s, 4.2 ps, 4.5%; branch 3 at q = (0, 1/5, 1/3), ×4, 59 cm⁻¹, 4.2 km/s, 2.6 ps, 3.5%; branch 1 at q = (1/5, 1/5, 0), ×4, 38 cm⁻¹, 2.7 km/s, 5.7 ps, 3.2%; branch 3 at q = (0, 1/5, 0), ×2, 42 cm⁻¹, 4.7 km/s, 3.5 ps, 3.1%. The modes nearest Γ also stand for the longer waves that the mesh misses, so their shares, and those of the lowest frequencies, depend on the mesh. The four-phonon rates are sampled at random, so the lifetime and share of a mode that is scattered mostly that way can be far off.", "It would be 20% higher without four-phonon scattering, the same with one isotope of each element, and the same by relaxation times, which treat every collision as resisting the flow. Tunnelling between modes gives 56% of it, or 0.81 W/(m K), which is left out of the shares of the heat above. Our own correction for the longest sound waves, which phono3py's mesh samples poorly, gives 10% of the conductivity. In grains of 100 nm, whose walls scatter every phonon, it is 1.35 W/(m K), or 94% as much. That includes 0.81 W/(m K) of tunnelling, which was calculated again with the walls' scattering added to the modes' widths. Of the heat in those grains, tunnelling aside, half is carried below 53 cm⁻¹ and nine tenths below 347, and the lowest three branches carry 68%. With tunnelling, the conductivity within such a grain is 1.55 W/(m K) along a, 1.26 along b and 1.24 along c. Tunnelling isn't calculated again for the mean values without four-phonon scattering and with one isotope of each element, but is held at 0.81 W/(m K).", "By the fitted force constants, the lowest optical mode at Γ is 53 cm⁻¹, moving the atoms mostly along b, with 84% of its kinetic energy on K; and the lowest mode of the waves that double the cell, at q = (1/2, 0, 1/2), is 50 cm⁻¹, moving the atoms mostly along b, with 62% of its kinetic energy on K, 16% on Pb (16% on Pb2), 12% on O and 10% on Li. A mode can be low because its atoms are heavy, so these shares needn't show which atom is held most loosely.", "At 600 K its phonons are strongly damped. Heat then also shifts their frequencies, which is left out, and can change the value by a third or more.", "A separate calculation of its harmonic spectrum, by frozen waves, found no imaginary mode at its own wavevectors."]}, "run_times": {"this_property": ["Drawing of randomly displaced supercells: 2 s on 4 vCPUs (AMD EPYC).", "r²SCAN single point, 46 runs: from 9 s (132 atoms, 2 k-points) to 23 s (165 atoms, 4 k-points) on 16 vCPUs, summing to 11 min.", "r²SCAN single point, 2 runs (99 atoms, 2 k-points): 15 s each on 4 vCPUs (AMD EPYC).", "r²SCAN DFPT permittivity and Born charges with their ground state (33 atoms, 48 k-points, further k-points of its own for the field's response): 16 s on 16 vCPUs (AMD EPYC).", "phono3py and FourPhonon, phonon Boltzmann transport with three-phonon scattering and randomly sampled four-phonon processes, after a fit of force constants to given forces (33 atoms, 150 three-phonon q-points): 6.9 min on 16 vCPUs (AMD EPYC).", "Together these used 4.8 vCPU-hours."]}}